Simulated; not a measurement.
{"fragment": "BO", "formula": "BO", "face": "Rh(111)", "about": "Part of a survey of atoms and small clusters of C, B, Si and P, some with N or O, which a precursor or co-reactant might leave in the thermal atomic layer deposition of Rh on itself. The slab was cut from the crystal at rev-vdW-DF2's lattice (a = 3.811 Å), and is 6.6 Å thick, with its lowest 50% of atoms held. In rev-vdW-DF2's tests of this slab with Cl, CO and an adatom, a finer k-mesh than the energies' moved an energy of adsorption by up to 0.01 eV (0.6%), a wider cell (where the site was the same) by 0.04 eV (2.1%), and more held layers by 0.06 eV (3.0%), where the percentages are of those energies' mean size. The clean slab has no moment in rev-vdW-DF2, but r²SCAN+rVV10 has a magnetic state that is 3 meV an atom lower, which isn't used.", "method": "Plane-wave PAW DFT. rev-vdW-DF2 made the structures and vibrations, from starts that learned potentials proposed, and r²SCAN+rVV10, optB88-vdW and RPBE are single points on those structures. optB88-vdW is close kin to rev-vdW-DF2, so their agreement shows little, and RPBE has no dispersion, so it binds large fragments too weakly. A star marks what is adsorbed. Each fragment is alone in its cell on a clean face, where a film that grows is crowded and rough. Energies are electronic, with no zero-point energy unless they say so. The slab is Rh64, with its lowest 32 atoms held, in a cell of 1.01 nm² by 22.5 Å, with a dipole correction. Its k-mesh is 2×2 shifted for structures and 3×3 shifted for energies, which are extrapolated from a Gaussian smearing of 0.2 eV. Each energy had a search for lower electronic states. rev-vdW-DF2's also tested for a magnet, and the other methods have spin only where it found one. Free molecules and solids were relaxed in rev-vdW-DF2 too, in cells and meshes of their own, and each method has one cutoff for them and the slab. Atoms count as bonded within 1.22 times the sum of their covalent radii plus 0.1 Å, and hollows of different stacking aren't told apart. Wavenumbers are with the slab held still, so by the reduced mass the stretch of a bond to one of its atoms is too low, by up to about half where that atom is much the lighter.", "search": "The learned potential PET-MAD relaxed 40 starts, which were made by docking it at random sites. It then tried 16 changes to the lowest. Another learned potential relaxed 48 more starts. DFT relaxed 5 of the proposed structures.", "known_errors": ["Against 9 binding energies of H, O and small molecules on Ru, Rh and Ir, derived from measurements, the mean absolute error was 0.33 eV (29% of the mean size) in rev-vdW-DF2, 0.49 (43%) in r²SCAN+rVV10, 0.33 (29%) in optB88-vdW and 0.29 (25%) in RPBE. In rev-vdW-DF2, all of them were too strong. RPBE's error is mostly that of NH₃ and two alkanes, which it binds too weakly or not at all. In rev-vdW-DF2, 7 differences between them of over 0.2 eV (0.61 on average) were 25% off, and 100% had the right sign. So rev-vdW-DF2 missed our pass mark (0.2 eV and 25%, with differences under 50% off and 85% right in sign). Trends between faces are barely tested. No measured case had a halogen, a precursor or a large ligand, or was on Mo or a compound.", "No measured case had B, Si, P, a bare cluster or a C–C scission, and the error in an energy of formation grows with each atom.", "A random 75 early fragments were searched again, about three times as hard and from another seed. In rev-vdW-DF2 that found a state over 0.1 eV lower (3% of a mean formation energy) in 6 of them, by at most 0.8 eV. The larger ones among them had had about 50 to 65 starts on PET-MAD, where later ones have 112."], "formation_energy_eV": {"reaction": "BH3(g) + H2O(g) → BO* + 2.5 H2(g)", "rev-vdW-DF2": -2.12, "r²SCAN+rVV10": -2.13, "optB88-vdW": -2.11, "RPBE": -1.71, "range": "0.42 eV, 21% of their mean size (0.02 eV without RPBE)", "signs": "agree"}, "in_rev-vdW-DF2": {"bonded": "B to 3 Rh", "bonds_to_the_slab_Å": {"B1–Rh(s)": [2.17, 2.21, 2.21]}, "own_bonds_Å": {"B1–O2": 1.24}, "bader_charge_e": -0.15, "bader_charges_e": {"B1": 1.16, "O2": -1.3}, "work_function_eV": {"clean": 5.43, "with_it": 6.26}, "d_band_centre_of_the_bonded_atoms_when_clean_eV": -1.77, "largest_move_of_a_slab_atom_Å": 0.06, "wavenumbers_cm-1": "85 87 194 195 292 1654", "poses_and_their_eV_above_it_on_the_structures_mesh": [["B to 3 Rh", 0.0], ["B to 3 Rh", 0.03]], "structure_Å": "B1 0.00 0.00 1.55; O2 -0.05 0.03 2.80; Rh(s) -1.40 -0.78 0.04; Rh(s) -0.03 1.60 0.04; Rh(s) 1.35 -0.78 0.04"}, "run_times": ["a search for a fragment's poses with the learned potential PET-MAD (66 atoms): 147 s on 16 vCPUs (AMD EPYC).", "relaxations with a learned potential, and not DFT (66 atoms): 6 s on one shared H100.", "rev-vdW-DF2 relaxation of a slab, 6 runs (64 to 66 atoms): 27 to 225 s each on 16 vCPUs (AMD EPYC, Intel Xeon).", "rev-vdW-DF2 single point on a slab, with a search for lower electronic states, 3 runs (64 to 66 atoms): 21 to 283 s each on 16 vCPUs (AMD EPYC).", "r²SCAN+rVV10 single point on a slab, with a search for lower electronic states, 2 runs (64 to 66 atoms): 103 to 576 s each on 16 vCPUs (AMD EPYC, Intel Xeon).", "optB88-vdW single point on a slab, with a search for lower electronic states, 2 runs (64 to 66 atoms): 43 to 54 s each on 16 vCPUs (AMD EPYC).", "RPBE single point on a slab, with a search for lower electronic states, 2 runs (64 to 66 atoms): 26 to 60 s each on 16 vCPUs (AMD EPYC, Intel Xeon).", "rev-vdW-DF2 force constants of an adsorbate by finite differences in the DFT code (66 atoms): 236 s on 16 vCPUs (AMD EPYC)."]}